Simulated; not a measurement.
{"series": "V on Zn in ZnO", "what_changes": "the dopant's concentration, and with it the shape of its ordered array", "about": "These values are gathered from the members' own records, and the series may have further members that aren't given here. A pair of members is compared in the methods that have both. The methods disagree on it if two put it in opposite orders, each by more than any stated margin, and it's otherwise too close to tell if one is within that margin. Signs are counted likewise. A percentage is null where the mean size is within the margin. Agreement between methods doesn't show that they're right.", "quantities": [{"quantity": "free electrons for each dopant, with holes negative", "methods_and_checks": ["Plane-wave PAW calculations in VASP 6.6.1 (our patched build) of ordered supercells with the undoped lattice, on r²SCAN's structures (with rVV10 in a layered host), with no spin–orbit coupling. Our own script unfolds their bands onto the host's."], "members": [{"member": "1.39% of the Zn sites (5.9×10²⁰ cm⁻³)", "note": "In r²SCAN, TASK and LAK it has a moment.", "r²SCAN": 1.0, "TASK": 1.0, "LAK": 1.0}, {"member": "2.78% of the Zn sites (1.2×10²¹ cm⁻³)", "note": "In HSE06, r²SCAN, TASK and LAK it has a moment.", "HSE06": 1.0, "r²SCAN": 1.0, "TASK": 1.0, "LAK": 1.0}, {"member": "6.25% of the Zn sites (2.6×10²¹ cm⁻³)", "note": "In HSE06, r²SCAN, TASK and LAK it has a moment. In TASK its own states pin the Fermi level, so its carriers are a rough estimate, which is very sensitive to its bonds and the k-mesh. In HSE06, r²SCAN, TASK and LAK its effect on the Fermi level is uncertain. In LAK it mixes so much with the band that its mass is rough.", "HSE06": 1.0, "r²SCAN": 1.0, "TASK": 0.74, "LAK": 1.0}], "agreement": {"margin": 0.15, "all methods": {"on_each_member's_sign": {"agree": 3, "disagree": 0}, "on_each_pair's_order": {"agree": 0, "disagree": 0, "too_close_to_tell": 3}}, "TASK against r²SCAN": {"on_each_member's_sign": {"agree": 3, "disagree": 0}, "on_each_pair's_order": {"agree": 0, "disagree": 0, "too_close_to_tell": 3}, "mean_difference": -0.0867, "mean_absolute_difference_as_percent_of_the_mean_size": 8.7, "mean_absolute_difference_in_changes_between_members_as_percent_of_their_mean_size": null}, "LAK against r²SCAN": {"on_each_member's_sign": {"agree": 3, "disagree": 0}, "on_each_pair's_order": {"agree": 0, "disagree": 0, "too_close_to_tell": 3}, "mean_difference": 0.0, "mean_absolute_difference_as_percent_of_the_mean_size": 0.0, "mean_absolute_difference_in_changes_between_members_as_percent_of_their_mean_size": null}, "HSE06 against r²SCAN": {"on_each_member's_sign": {"agree": 2, "disagree": 0}, "on_each_pair's_order": {"agree": 0, "disagree": 0, "too_close_to_tell": 1}, "mean_difference": 0.0, "mean_absolute_difference_as_percent_of_the_mean_size": 0.0, "mean_absolute_difference_in_changes_between_members_as_percent_of_their_mean_size": null}}}, {"quantity": "the change in the gap between the host's band edges, at the undoped lattice, in eV", "methods_and_checks": ["Plane-wave PAW calculations in VASP 6.6.1 (our patched build) of ordered supercells with the undoped lattice, on r²SCAN's structures (with rVV10 in a layered host), with no spin–orbit coupling. Our own script unfolds their bands onto the host's. None of these functionals has the carriers' dynamical screening, which narrows a real doped crystal's gap, and only the hybrid has part of their exchange. The gap's narrowing by carriers missed our check: for Si in β-Ga₂O₃ and Zn in GaAs, HSE06 gave only about 12% of that inferred from measurements, and the meta-GGAs about 5%. For 11 isovalent dopants in tetrahedral hosts and In₂O₃, HSE06's change of gap, with the lattice free, always had the measured sign, and a median error of 0.02 eV, or 18% (15 to 34% in the meta-GGAs). It missed our check on the differences between one host's dopants. The array's shape matters. For 147 dopants in two shapes of cell, scaled to one concentration, r²SCAN's change of gap differed by a median of 0.012 eV (28% of it), and for one in ten by over 0.04 eV, or more than its own size. The edges are the host's own, at Γ and at Γ, and each is the mean of any states that the dopant splits, at one k-point of the cell. Its own states, a split-off one or another valley may lie further into the gap."], "members": [{"member": "1.39% of the Zn sites (5.9×10²⁰ cm⁻³)", "note": "In r²SCAN, TASK and LAK it has a moment.", "r²SCAN": 0.026, "TASK": 0.01, "LAK": 0.03}, {"member": "2.78% of the Zn sites (1.2×10²¹ cm⁻³)", "note": "In HSE06, r²SCAN, TASK and LAK it has a moment.", "HSE06": -0.075, "r²SCAN": 0.037, "TASK": 0.005, "LAK": 0.044}, {"member": "6.25% of the Zn sites (2.6×10²¹ cm⁻³)", "note": "In HSE06, r²SCAN, TASK and LAK it has a moment. In TASK its own states pin the Fermi level, so its carriers are a rough estimate, which is very sensitive to its bonds and the k-mesh. In HSE06, r²SCAN, TASK and LAK its effect on the Fermi level is uncertain. In LAK it mixes so much with the band that its mass is rough.", "HSE06": -0.184, "r²SCAN": 0.031, "TASK": 0.011, "LAK": 0.046}], "agreement": {"margin": 0.01, "all methods": {"on_each_member's_sign": {"agree": 0, "disagree": 2, "too_close_to_tell": 1}, "on_each_pair's_order": {"agree": 0, "disagree": 0, "too_close_to_tell": 3}}, "TASK against r²SCAN": {"on_each_member's_sign": {"agree": 1, "disagree": 0, "too_close_to_tell": 2}, "on_each_pair's_order": {"agree": 0, "disagree": 0, "too_close_to_tell": 3}, "mean_difference": -0.0227, "mean_absolute_difference_as_percent_of_the_mean_size": 72.3, "mean_absolute_difference_in_changes_between_members_as_percent_of_their_mean_size": null}, "LAK against r²SCAN": {"on_each_member's_sign": {"agree": 3, "disagree": 0}, "on_each_pair's_order": {"agree": 1, "disagree": 0, "too_close_to_tell": 2}, "mean_difference": 0.00867, "mean_absolute_difference_as_percent_of_the_mean_size": 27.7, "mean_absolute_difference_in_changes_between_members_as_percent_of_their_mean_size": null}, "HSE06 against r²SCAN": {"on_each_member's_sign": {"agree": 0, "disagree": 2}, "on_each_pair's_order": {"agree": 0, "disagree": 0, "too_close_to_tell": 1}, "mean_difference": -0.163, "mean_absolute_difference_as_percent_of_the_mean_size": 480.9, "mean_absolute_difference_in_changes_between_members_as_percent_of_their_mean_size": null}}}, {"quantity": "the change in the gap once the lattice is free, in eV", "methods_and_checks": ["Plane-wave PAW calculations in VASP 6.6.1 (our patched build) of ordered supercells with the undoped lattice, on r²SCAN's structures (with rVV10 in a layered host), with no spin–orbit coupling. Our own script unfolds their bands onto the host's. None of these functionals has the carriers' dynamical screening, which narrows a real doped crystal's gap, and only the hybrid has part of their exchange. The gap's narrowing by carriers missed our check: for Si in β-Ga₂O₃ and Zn in GaAs, HSE06 gave only about 12% of that inferred from measurements, and the meta-GGAs about 5%. For 11 isovalent dopants in tetrahedral hosts and In₂O₃, HSE06's change of gap, with the lattice free, always had the measured sign, and a median error of 0.02 eV, or 18% (15 to 34% in the meta-GGAs). It missed our check on the differences between one host's dopants. The array's shape matters. For 147 dopants in two shapes of cell, scaled to one concentration, r²SCAN's change of gap differed by a median of 0.012 eV (28% of it), and for one in ten by over 0.04 eV, or more than its own size. The edges are the host's own, at Γ and at Γ, and each is the mean of any states that the dopant splits, at one k-point of the cell. Its own states, a split-off one or another valley may lie further into the gap. To that is added the undoped host's change of gap, in r²SCAN, under the strain that would free the doped cell."], "members": [{"member": "1.39% of the Zn sites (5.9×10²⁰ cm⁻³)", "note": "In r²SCAN, TASK and LAK it has a moment.", "r²SCAN": 0.022, "TASK": 0.007, "LAK": 0.027}, {"member": "2.78% of the Zn sites (1.2×10²¹ cm⁻³)", "note": "In HSE06, r²SCAN, TASK and LAK it has a moment.", "HSE06": -0.082, "r²SCAN": 0.029, "TASK": -0.003, "LAK": 0.036}, {"member": "6.25% of the Zn sites (2.6×10²¹ cm⁻³)", "note": "In HSE06, r²SCAN, TASK and LAK it has a moment. In TASK its own states pin the Fermi level, so its carriers are a rough estimate, which is very sensitive to its bonds and the k-mesh. In HSE06, r²SCAN, TASK and LAK its effect on the Fermi level is uncertain. In LAK it mixes so much with the band that its mass is rough.", "HSE06": -0.2, "r²SCAN": 0.015, "TASK": -0.006, "LAK": 0.03}], "agreement": {"margin": 0.01, "all methods": {"on_each_member's_sign": {"agree": 0, "disagree": 2, "too_close_to_tell": 1}, "on_each_pair's_order": {"agree": 0, "disagree": 0, "too_close_to_tell": 3}}, "TASK against r²SCAN": {"on_each_member's_sign": {"agree": 0, "disagree": 0, "too_close_to_tell": 3}, "on_each_pair's_order": {"agree": 0, "disagree": 0, "too_close_to_tell": 3}, "mean_difference": -0.0227, "mean_absolute_difference_as_percent_of_the_mean_size": 103.0, "mean_absolute_difference_in_changes_between_members_as_percent_of_their_mean_size": null}, "LAK against r²SCAN": {"on_each_member's_sign": {"agree": 3, "disagree": 0}, "on_each_pair's_order": {"agree": 0, "disagree": 0, "too_close_to_tell": 3}, "mean_difference": 0.009, "mean_absolute_difference_as_percent_of_the_mean_size": 40.9, "mean_absolute_difference_in_changes_between_members_as_percent_of_their_mean_size": null}, "HSE06 against r²SCAN": {"on_each_member's_sign": {"agree": 0, "disagree": 2}, "on_each_pair's_order": {"agree": 1, "disagree": 0}, "mean_difference": -0.163, "mean_absolute_difference_as_percent_of_the_mean_size": 740.9, "mean_absolute_difference_in_changes_between_members_as_percent_of_their_mean_size": 742.9}}}, {"quantity": "the Fermi level's depth into the conduction band, in eV", "methods_and_checks": ["Plane-wave PAW calculations in VASP 6.6.1 (our patched build) of ordered supercells with the undoped lattice, on r²SCAN's structures (with rVV10 in a layered host), with no spin–orbit coupling. Our own script unfolds their bands onto the host's. The rise of the absorption edge, or of the Fermi level over the valence edge, missed our check: for 10 donors in oxides and GaN, HSE06's was always above the measured one, by a median of 0.24 eV, or 82%, and the meta-GGAs' by 0.23 to 0.29 eV. It had the right order in 39 of the 41 pairs of one lab's samples that differ by over 0.05 eV. Between two shapes of cell, for 120 donors and acceptors in r²SCAN, the dopant's effect on the Fermi level differed by a median of 0.006 eV (2% of its depth), and for one in ten by over 0.04 eV (9%). Its effect on the mass differed by under 4% of the mass for nine in ten."], "members": [{"member": "1.39% of the Zn sites (5.9×10²⁰ cm⁻³)", "note": "In r²SCAN, TASK and LAK it has a moment.", "r²SCAN": 0.85, "TASK": 0.769, "LAK": 0.816}, {"member": "2.78% of the Zn sites (1.2×10²¹ cm⁻³)", "note": "In HSE06, r²SCAN, TASK and LAK it has a moment.", "HSE06": 1.174, "r²SCAN": 1.174, "TASK": 1.087, "LAK": 1.14}, {"member": "6.25% of the Zn sites (2.6×10²¹ cm⁻³)", "note": "In HSE06, r²SCAN, TASK and LAK it has a moment. In TASK its own states pin the Fermi level, so its carriers are a rough estimate, which is very sensitive to its bonds and the k-mesh. In HSE06, r²SCAN, TASK and LAK its effect on the Fermi level is uncertain. In LAK it mixes so much with the band that its mass is rough.", "HSE06": 1.74, "r²SCAN": 1.645, "TASK": 1.474, "LAK": 1.606}], "agreement": {"margin": 0.03, "all methods": {"on_each_member's_sign": {"agree": 3, "disagree": 0}, "on_each_pair's_order": {"agree": 3, "disagree": 0}}, "TASK against r²SCAN": {"on_each_member's_sign": {"agree": 3, "disagree": 0}, "on_each_pair's_order": {"agree": 3, "disagree": 0}, "mean_difference": -0.113, "mean_absolute_difference_as_percent_of_the_mean_size": 9.2, "mean_absolute_difference_in_changes_between_members_as_percent_of_their_mean_size": 11.3}, "LAK against r²SCAN": {"on_each_member's_sign": {"agree": 3, "disagree": 0}, "on_each_pair's_order": {"agree": 3, "disagree": 0}, "mean_difference": -0.0357, "mean_absolute_difference_as_percent_of_the_mean_size": 2.9, "mean_absolute_difference_in_changes_between_members_as_percent_of_their_mean_size": 0.6}, "HSE06 against r²SCAN": {"on_each_member's_sign": {"agree": 2, "disagree": 0}, "on_each_pair's_order": {"agree": 1, "disagree": 0}, "mean_difference": 0.0475, "mean_absolute_difference_as_percent_of_the_mean_size": 3.4, "mean_absolute_difference_in_changes_between_members_as_percent_of_their_mean_size": 20.2}}}, {"quantity": "the electrons' optical mass, in free electron masses", "methods_and_checks": ["Plane-wave PAW calculations in VASP 6.6.1 (our patched build) of ordered supercells with the undoped lattice, on r²SCAN's structures (with rVV10 in a layered host), with no spin–orbit coupling. Our own script unfolds their bands onto the host's. The masses missed our check against measured plasma energies: for 10 pairs of host and dopant, HSE06's median error was 32%, and the meta-GGAs' 19 to 34%. In HSE06, Mo in In₂O₃ got no mass, and counts as a miss. P in Ge was within 1%, Sn in In₂O₃ about 10% too light, C in GaAs 45% too heavy, and Nb in SrTiO₃ 65% too light. Two labs' masses for Al in ZnO themselves differ by a factor of 1.8. Between two shapes of cell, for 120 donors and acceptors in r²SCAN, the dopant's effect on the Fermi level differed by a median of 0.006 eV (2% of its depth), and for one in ten by over 0.04 eV (9%). Its effect on the mass differed by under 4% of the mass for nine in ten."], "members": [{"member": "1.39% of the Zn sites (5.9×10²⁰ cm⁻³)", "note": "In r²SCAN, TASK and LAK it has a moment.", "r²SCAN": 0.4, "TASK": 0.408, "LAK": 0.403}, {"member": "2.78% of the Zn sites (1.2×10²¹ cm⁻³)", "note": "In HSE06, r²SCAN, TASK and LAK it has a moment.", "HSE06": 0.445, "r²SCAN": 0.479, "TASK": 0.495, "LAK": 0.48}, {"member": "6.25% of the Zn sites (2.6×10²¹ cm⁻³)", "note": "In HSE06, r²SCAN, TASK and LAK it has a moment. In TASK its own states pin the Fermi level, so its carriers are a rough estimate, which is very sensitive to its bonds and the k-mesh. In HSE06, r²SCAN, TASK and LAK its effect on the Fermi level is uncertain. In LAK it mixes so much with the band that its mass is rough.", "HSE06": 0.562, "r²SCAN": 0.647, "LAK": 0.659}], "agreement": {"margin": 0.04, "all methods": {"on_each_member's_sign": {"agree": 3, "disagree": 0}, "on_each_pair's_order": {"agree": 3, "disagree": 0}}, "LAK against r²SCAN": {"on_each_member's_sign": {"agree": 3, "disagree": 0}, "on_each_pair's_order": {"agree": 3, "disagree": 0}, "mean_difference": 0.00533, "mean_absolute_difference_as_percent_of_the_mean_size": 1.0, "mean_absolute_difference_in_changes_between_members_as_percent_of_their_mean_size": 4.5}, "TASK against r²SCAN": {"on_each_member's_sign": {"agree": 2, "disagree": 0}, "on_each_pair's_order": {"agree": 1, "disagree": 0}, "mean_difference": 0.012, "mean_absolute_difference_as_percent_of_the_mean_size": 2.7, "mean_absolute_difference_in_changes_between_members_as_percent_of_their_mean_size": 10.1}, "HSE06 against r²SCAN": {"on_each_member's_sign": {"agree": 2, "disagree": 0}, "on_each_pair's_order": {"agree": 1, "disagree": 0}, "mean_difference": -0.0595, "mean_absolute_difference_as_percent_of_the_mean_size": 10.6, "mean_absolute_difference_in_changes_between_members_as_percent_of_their_mean_size": 30.4}}}, {"quantity": "the electrons' optical mass over that of the undoped host's rigid bands with as many, less one, in %", "methods_and_checks": ["Plane-wave PAW calculations in VASP 6.6.1 (our patched build) of ordered supercells with the undoped lattice, on r²SCAN's structures (with rVV10 in a layered host), with no spin–orbit coupling. Our own script unfolds their bands onto the host's. Between two shapes of cell, for 120 donors and acceptors in r²SCAN, the dopant's effect on the Fermi level differed by a median of 0.006 eV (2% of its depth), and for one in ten by over 0.04 eV (9%). Its effect on the mass differed by under 4% of the mass for nine in ten."], "members": [{"member": "1.39% of the Zn sites (5.9×10²⁰ cm⁻³)", "note": "In r²SCAN, TASK and LAK it has a moment.", "r²SCAN": 1.0, "TASK": 3.0, "LAK": 1.0}, {"member": "2.78% of the Zn sites (1.2×10²¹ cm⁻³)", "note": "In HSE06, r²SCAN, TASK and LAK it has a moment.", "HSE06": 0.0, "r²SCAN": 2.0, "TASK": 8.0, "LAK": 2.0}, {"member": "6.25% of the Zn sites (2.6×10²¹ cm⁻³)", "note": "In HSE06, r²SCAN, TASK and LAK it has a moment. In TASK its own states pin the Fermi level, so its carriers are a rough estimate, which is very sensitive to its bonds and the k-mesh. In HSE06, r²SCAN, TASK and LAK its effect on the Fermi level is uncertain. In LAK it mixes so much with the band that its mass is rough.", "HSE06": 2.0, "r²SCAN": 11.0, "LAK": 14.0}], "agreement": {"margin": 8.0, "all methods": {"on_each_member's_sign": {"agree": 0, "disagree": 0, "too_close_to_tell": 3}, "on_each_pair's_order": {"agree": 1, "disagree": 0, "too_close_to_tell": 2}}, "LAK against r²SCAN": {"on_each_member's_sign": {"agree": 1, "disagree": 0, "too_close_to_tell": 2}, "on_each_pair's_order": {"agree": 2, "disagree": 0, "too_close_to_tell": 1}, "mean_difference": 1.0, "mean_absolute_difference_as_percent_of_the_mean_size": null, "mean_absolute_difference_in_changes_between_members_as_percent_of_their_mean_size": null}, "TASK against r²SCAN": {"on_each_member's_sign": {"agree": 0, "disagree": 0, "too_close_to_tell": 2}, "on_each_pair's_order": {"agree": 0, "disagree": 0, "too_close_to_tell": 1}, "mean_difference": 4.0, "mean_absolute_difference_as_percent_of_the_mean_size": null, "mean_absolute_difference_in_changes_between_members_as_percent_of_their_mean_size": null}, "HSE06 against r²SCAN": {"on_each_member's_sign": {"agree": 0, "disagree": 0, "too_close_to_tell": 2}, "on_each_pair's_order": {"agree": 0, "disagree": 0, "too_close_to_tell": 1}, "mean_difference": -5.5, "mean_absolute_difference_as_percent_of_the_mean_size": null, "mean_absolute_difference_in_changes_between_members_as_percent_of_their_mean_size": 77.8}}}, {"quantity": "the rise of the vertical absorption edge with electrons, at the undoped lattice, in eV", "methods_and_checks": ["Plane-wave PAW calculations in VASP 6.6.1 (our patched build) of ordered supercells with the undoped lattice, on r²SCAN's structures (with rVV10 in a layered host), with no spin–orbit coupling. Our own script unfolds their bands onto the host's. None of these functionals has the carriers' dynamical screening, which narrows a real doped crystal's gap, and only the hybrid has part of their exchange. The rise of the absorption edge, or of the Fermi level over the valence edge, missed our check: for 10 donors in oxides and GaN, HSE06's was always above the measured one, by a median of 0.24 eV, or 82%, and the meta-GGAs' by 0.23 to 0.29 eV. It had the right order in 39 of the 41 pairs of one lab's samples that differ by over 0.05 eV."], "members": [{"member": "1.39% of the Zn sites (5.9×10²⁰ cm⁻³)", "note": "In r²SCAN, TASK and LAK it has a moment.", "r²SCAN": 0.961, "TASK": 0.865, "LAK": 0.931}, {"member": "2.78% of the Zn sites (1.2×10²¹ cm⁻³)", "note": "In HSE06, r²SCAN, TASK and LAK it has a moment.", "HSE06": 1.226, "r²SCAN": 1.342, "TASK": 1.222, "LAK": 1.314}, {"member": "6.25% of the Zn sites (2.6×10²¹ cm⁻³)", "note": "In HSE06, r²SCAN, TASK and LAK it has a moment. In TASK its own states pin the Fermi level, so its carriers are a rough estimate, which is very sensitive to its bonds and the k-mesh. In HSE06, r²SCAN, TASK and LAK its effect on the Fermi level is uncertain. In LAK it mixes so much with the band that its mass is rough.", "HSE06": 1.77, "r²SCAN": 1.891, "TASK": 1.666, "LAK": 1.865}], "agreement": {"margin": 0.03, "all methods": {"on_each_member's_sign": {"agree": 3, "disagree": 0}, "on_each_pair's_order": {"agree": 3, "disagree": 0}}, "TASK against r²SCAN": {"on_each_member's_sign": {"agree": 3, "disagree": 0}, "on_each_pair's_order": {"agree": 3, "disagree": 0}, "mean_difference": -0.147, "mean_absolute_difference_as_percent_of_the_mean_size": 10.5, "mean_absolute_difference_in_changes_between_members_as_percent_of_their_mean_size": 13.9}, "LAK against r²SCAN": {"on_each_member's_sign": {"agree": 3, "disagree": 0}, "on_each_pair's_order": {"agree": 3, "disagree": 0}, "mean_difference": -0.028, "mean_absolute_difference_as_percent_of_the_mean_size": 2.0, "mean_absolute_difference_in_changes_between_members_as_percent_of_their_mean_size": 0.4}, "HSE06 against r²SCAN": {"on_each_member's_sign": {"agree": 2, "disagree": 0}, "on_each_pair's_order": {"agree": 1, "disagree": 0}, "mean_difference": -0.119, "mean_absolute_difference_as_percent_of_the_mean_size": 7.3, "mean_absolute_difference_in_changes_between_members_as_percent_of_their_mean_size": 0.9}}}, {"quantity": "the lattice's mean linear strain over the dopants' density, in Å³", "methods_and_checks": ["r²SCAN in VASP 6.6.1 (our patched build): the stress of an ordered supercell, relaxed at the undoped lattice, over the host's stiffness. Against measured lattices, for 17 dopants in Si, Ge, diamond, GaAs, GaSb and two oxides, the median error in the strain over the dopants' density was 0.25 Å³, or 9%, with every sign right, which passed our check. In those oxides, Nb's in SrTiO₃ was 1% too large, and Sn's in In₂O₃ 37% too small. It has no layered host."], "members": [{"member": "1.39% of the Zn sites (5.9×10²⁰ cm⁻³)", "note": "In r²SCAN, TASK and LAK it has a moment.", "r²SCAN": 1.44}, {"member": "2.78% of the Zn sites (1.2×10²¹ cm⁻³)", "note": "In HSE06, r²SCAN, TASK and LAK it has a moment.", "r²SCAN": 1.47}, {"member": "6.25% of the Zn sites (2.6×10²¹ cm⁻³)", "note": "In HSE06, r²SCAN, TASK and LAK it has a moment. In TASK its own states pin the Fermi level, so its carriers are a rough estimate, which is very sensitive to its bonds and the k-mesh. In HSE06, r²SCAN, TASK and LAK its effect on the Fermi level is uncertain. In LAK it mixes so much with the band that its mass is rough.", "r²SCAN": 1.48}]}]}